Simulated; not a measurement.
{"formula": "Co3Sn4", "space_group": "R-3m", "property": "relaxed structure and formation energy", "method": {"name": "r²SCAN", "program": "dft", "known_error": "On magnetic metals in our tests, it missed measured formation enthalpies by 0.08 eV per atom and volumes by 2% on average. Its competing phases and elements may have used any of our builds. Put on one zero, their energies agreed within 0.13 meV per atom in nine of ten, but about one magnetic run in fifty ended in another state."}, "notes": ["A learned potential took the relaxation's first steps, and DFT finished it. No distortion of lower symmetry was looked for, except any that an order of spins or orbitals brings, so the crystal may be unstable against one.", "The values with spin–orbit coupling rest on a further run, with no atom moved and the spins started along c. All the others leave it out.", "The hull is built from a list of measured and predicted phases of these elements, in the same method. Most of those were relaxed by a learned potential and then loosely by DFT, which in a few left the potential's cell as it was.", "In our tests the cohesive energies of 22 transition metals missed by 0.4 eV per atom on average, and a compound carries its elements' errors in proportion.", "The states at the Fermi level are averaged over about 0.1 eV.", "A label such as Co1 counts that element's sites, in the structure's order.", "The formation energy is relative to ferromagnetic fcc Co (lower in r²SCAN than its usual form) and grey Sn.", "r²SCAN puts the magnetic metals Cr, Fe and Co too low in energy beside many of their compounds, so one that has been made can seem unstable, most of all where that element is among its competing phases. In our tests, the formation energies of CoSb, Co₂P, Zr₂Co, HfCo₂, FeGe, FeSi and Cr₃Si lay about 0.1 to 0.2 eV per atom above measured ones, but those of Pt's alloys with Cr or Fe (CrPt₃, FePt, FePt₃ and Fe₃Pt) lay about as far below. r²SCAN puts grey tin, the reference for Sn, about 0.1 eV per atom too far below white tin, the metal (against the real difference in Mehl et al., arXiv:2010.07168). So a metal's formation energy can be about 0.1 eV too high for each Sn atom, as our fit to measured intermetallics also finds, with a wide scatter. That changes its energy above the hull only where elemental Sn is a competing phase.", "r²SCAN can give a metal moments that are too large, or that the real one lacks, and can choose the wrong order."], "structure": {"cell": {"a": 4.158, "c": 25.814}, "sites": [["Co", "3a", 0, 0, 0], ["Co", "6c", 0, 0, 0.0916], ["Sn", "6c", 0, 0, 0.2006], ["Sn", "6c", 0, 0, 0.3801]], "relaxed_in": "r²SCAN", "before_relaxation": {"source": "a calculated one from the Alexandria database", "space_group": "R-3m", "cell": {"a": 4.065, "c": 26.952}, "sites": [["Co", "3a", 0, 0, 0], ["Co", "6c", 0, 0, 0.0929], ["Sn", "6c", 0, 0, 0.2009], ["Sn", "6c", 0, 0, 0.3787]]}}, "values": {"formation_energy_eV_per_atom": 0.091, "energy_above_hull_meV_per_atom": 91, "cohesive_energy_eV_per_atom": 3.8, "band_gap_eV": 0.0, "states_at_fermi_level_per_eV_per_atom": 0.4, "unenhanced_sommerfeld_coefficient_mJ_per_K2_per_mol_of_atoms": 0.94, "density_g_per_cm3": 8.4, "volume_Å3_per_atom": 18.4, "magnetic_order": "antiferromagnetic", "kind_of_order_is_decided_in_this_method": true, "net_moment_μB_per_formula_unit": 0.0, "formation_energy_with_spin_orbit_eV_per_atom": 0.093, "band_gap_with_spin_orbit_eV": 0.0, "states_at_fermi_level_with_spin_orbit_per_eV_per_atom": 0.4, "dimensions_of_bonding": 3, "is_polar": false, "nearest_neighbours_Å": {"Co–Co": 2.36, "Co–Sn": 2.63}, "neighbours": {"Co1": "2 Co at 2.36 Å (180° apart) and 6 Sn at 2.69 Å", "Co2": "1 Co at 2.36 Å and 7 Sn (3 at 2.63, 3 at 2.66 and 1 at 2.81 Å)", "Sn1": "4 Co (3 at 2.63 and 1 at 2.81 Å) and 6 Sn (3 at 2.97 and 3 at 3.27 Å)", "Sn2": "6 Co (3 at 2.66 and 3 at 2.69 Å) and 6 Sn (3 at 3.27 and 3 at 3.40 Å)"}, "lowest_mixture_of_other_formulas": [{"formula": "Sn", "share_of_atoms": 0.571}, {"formula": "Co", "share_of_atoms": 0.429}], "energy_above_that_mixture_meV_per_atom": 91}, "notes_on_the_results": {"notes": ["Another structure of this formula, one built by analogy with a form of Ni₃Sn₄, in space group C2/m, lies 20 meV per atom below the crystal. That structure has a formation energy of 0.071 eV per atom and 18.0 Å³ per atom, and is listed with 7 atoms in its primitive cell. On its own mesh of k-points, that structure's gap is zero in r²SCAN."]}, "run_times": {"relaxation_and_ground_state": ["The learned potential PET-OMat, first guess at the structure, which DFT may not use (7 atoms): 7 s on 4 vCPUs (AMD EPYC).", "r²SCAN single point, 7 runs (7 atoms): from 7 s (432 k-points, light settings) to 23 s (722 k-points, spin-polarised) on 4 vCPUs (AMD EPYC), summing to 1.7 min.", "r²SCAN single point, 7 runs (14 atoms, spin-polarised): from 7 s to 20 s (both of those: 200 k-points, light settings) on 16 vCPUs (AMD EPYC), summing to 87 s.", "r²SCAN relaxation, 4 runs (spin-polarised): from 11 s (7 atoms, 392 k-points, 5 steps) to 25 s (14 atoms, 361 k-points, 4 steps) on 16 vCPUs (AMD EPYC), summing to 66 s.", "r²SCAN single point with band energies (14 atoms, 361 k-points, bands at 111 k-points, spin-polarised): 31 s on 16 vCPUs (AMD EPYC).", "r²SCAN single point with density of states (14 atoms, 100 k-points, 800-point k-mesh for the density of states, spin-polarised): 18 s on 16 vCPUs (AMD EPYC).", "r²SCAN+SOC single point with density of states (14 atoms, 100 k-points, 800-point k-mesh for the density of states): 53 s on 16 vCPUs (AMD EPYC).", "Together these used 75 vCPU-minutes."]}}